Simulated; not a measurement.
{"formula": "Pt5Cu6Au", "space_group": "Cmmm", "property": "electric field gradients and quadrupole couplings", "method": {"name": "r²SCAN", "program": "dft", "known_error": "These runs use's own PAW data, which differ from the ground state's."}, "notes": ["The gradients are for atoms at rest. Vzz is the tensor's principal value of largest size. A coupling is the size of eQVzz/h, for the isotope's tabulated quadrupole moment Q (Stone, IAEA, INDC(NDS)-0833, 2021). A site's number counts its element's sites in the structure's order.", "Spin–orbit coupling is left out, which can move the gradients at and beside Pt and Au. In our tests it moved some heavy elements' by next to nothing, and Bi's in Bi₂Se₃ by over half."], "caution": "Some of these results are doubtful; see the notes after them.", "values": {"sites": {"Pt1": {"Vzz_1e21_V_per_m2": 3.77, "asymmetry": 0.1}, "Pt2": {"Vzz_1e21_V_per_m2": null}, "Pt3": {"Vzz_1e21_V_per_m2": 3.59, "asymmetry": 0.36}, "Cu1": {"Vzz_1e21_V_per_m2": 0.76, "asymmetry": 0.87, "isotope": "63Cu", "quadrupole_coupling_size_MHz": 4.06, "highest_NQR_line_MHz": 2.27}, "Cu2": {"Vzz_1e21_V_per_m2": -0.65, "asymmetry": 0.72, "isotope": "63Cu", "quadrupole_coupling_size_MHz": 3.45, "highest_NQR_line_MHz": 1.87}, "Au": {"Vzz_1e21_V_per_m2": 11.9, "asymmetry": 0.18, "Vzz_axis": "along c", "isotope": "197Au", "quadrupole_coupling_size_MHz": 158, "highest_NQR_line_MHz": 79.4}}}, "structure": {"cell": {"a": 3.914, "b": 11.742, "c": 7.116}, "sites": [["Pt", "2a", 0, 0, 0], ["Pt", "4i", 0, 0.3339, 0], ["Pt", "4j", 0, 0.332, 0.5], ["Cu", "4l", 0, 0.5, 0.2475], ["Cu", "8n", 0, 0.1681, 0.2476], ["Au", "2d", 0, 0, 0.5]], "relaxed_in": "r²SCAN", "starting_structure": "a calculated one from the Alexandria database"}, "ground_state": {"method": "r²SCAN", "program": "dft", "energy_above_hull_meV_per_atom": 19, "magnetic_order": "none"}, "notes_on_the_results": {"notes": ["In 10²¹ V/m², Vzz comes out as +2.46 (asymmetry 0.03) at Pt2. That isn't given as a value, since it changes much with the k-points.", "By Löwdin's projections in the DFT code, Au's d orbitals hold 9.71 electrons, and dxy + dx²−y² − (dxz + dyz)/2 − dz² is −0.06, with z along the axis of Vzz. These counts move charge from anions to cations, so they compare only between sites with like neighbours, and to about 0.03 electron. A positive imbalance makes Vzz more positive, but uneven p orbitals, which aren't counted, often outweigh it.", "The gradient at Pt1 and Pt3 is what is left of large parts that cancel.", "The gradient at Au is less sure than the known error says. Those of linear gold(I) were 11 to 38% too small, and those of square-planar gold(III) up to 1.9 mm/s off, most of all where the measured one is near zero.", "At Pt1, Pt3, Cu1 and Cu2, a coarser mesh of k-points may change the gradient by up to a quarter, or by 0.04 × 10²¹ V/m² where it is small.", "We haven't compared a gradient at Pt1 and Pt3 with measurement, so the known error doesn't cover it.", "Where the asymmetry is near 1, Vzz's sign and axis say little."]}, "run_times": {"this_property": ["r²SCAN single point with electric field gradients (12 atoms, 1,152 k-points): 45 s on 4 vCPUs (Intel Xeon).", "r²SCAN single point with electric field gradients on a coarser k-mesh as a check (12 atoms, 540 k-points): 23 s on 4 vCPUs (Intel Xeon).", "r²SCAN single point (12 atoms, 540 k-points): 90 s on 4 vCPUs (Intel Xeon).", "Together these used 11 vCPU-minutes."]}}